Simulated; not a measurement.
{"formula": "Rb2YScTe4", "space_group": "P2/m", "property": "effective masses", "method": {"name": "r²SCAN+rVV10 without spin–orbit coupling or phonons, as the bare bands' conductivity masses, averaged over each edge's carriers at 300 K", "program": "The DFT code and BoltzTraP2 26.3.1", "known_error": "In our tests against HSE06 with spin–orbit coupling, r²SCAN's mean masses were 8% off for the electrons of 12 semiconductors and 13% off for the holes of nine, which were mostly too light."}, "notes": ["A carrier's mass is the harmonic mean over directions.", "The distance to the next band is the least at one k-point, among the states within 0.1 eV of the edge.", "Spin–orbit coupling on its heavy atoms can change the masses markedly.", "The remaining notes are on the crystal's structure and ground state.", "The gap in r²SCAN+rVV10 is typically 20 to 30% too narrow, by our tests.", "With spin–orbit coupling a gap in r²SCAN+rVV10 is usually too narrow, so it needn't be nearer the real one than the gap without."], "structure": {"cell": {"a": 7.622, "b": 4.396, "c": 8.789, "beta": 106.77}, "sites": [["Rb", "1a", 0, 0, 0], ["Rb", "1e", 0.5, 0.5, 0], ["Y", "1f", 0, 0.5, 0.5], ["Sc", "1g", 0.5, 0, 0.5], ["Te", "2m", 0.2433, 0, 0.6993], ["Te", "2n", 0.2786, 0.5, 0.306]], "relaxed_in": "r²SCAN+rVV10", "starting_structure": "a calculated one from the Alexandria database"}, "values": {"electron_mass_mₑ": 0.7, "electron_masses_by_direction_mₑ": {"along b": 0.5, "at 7° from a": 0.72, "at 7° from the normal to the ab plane": 1.1}, "electron_density_of_states_mass_mₑ": 1.4, "effective_density_of_conduction_states_at_300_K_per_cm3": 4.1e+19, "conduction_bottom_at": "Γ", "distance_to_the_next_conduction_band_eV": 0.02, "hole_mass_mₑ": 0.49, "hole_masses_by_direction_mₑ": {"along a": 0.35, "along b": 0.35, "normal to the ab plane": 2.7}, "hole_density_of_states_mass_mₑ": 1.0, "effective_density_of_valence_states_at_300_K_per_cm3": 2.5e+19, "valence_top_at": "Γ", "distance_to_the_next_valence_band_eV": 0.0}, "ground_state": {"method": "r²SCAN+rVV10", "program": "dft", "energy_above_hull_meV_per_atom": 8, "magnetic_order": "none"}, "notes_on_the_results": {"notes": ["Two bands meet at the valence top, to within 5 meV."]}, "run_times": {"this_property": ["r²SCAN+rVV10 single point with band energies, 6 runs (8 atoms, 36 k-points): from 4 s (bands at 63 k-points) to 18 s (bands at 320 k-points) on 16 vCPUs, summing to 59 s.", "BoltzTraP2, band interpolation and Boltzmann transport (8 atoms, 5 bands, 665 irreducible k-points): 24 s on 4 vCPUs (AMD EPYC).", "Together these used 17 vCPU-minutes."]}}